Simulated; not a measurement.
{"formula": "Cu3GaAl2Se6", "space_group": "C2", "property": "point defect", "of": {"defect": "Si on Ga's site"}, "method": {"name": "DD-RSH-CAM supercell at one k-point, with the atoms held where r²SCAN left them after a search in PBEsol, and corrected for its size", "program": "VASP 6.6.1, with our DFT code for the band gap and the permittivities, and pydefect 0.10.1 for the correction", "known_error": "Seventeen donors' levels were 0.19 eV from measured ones on average, but the six deeper than 0.1 eV were 0.4 off and the worst 1.7."}, "notes": ["Charges from +1 to −1 were calculated, in a supercell of 72 atoms whose images lie 11.1 Å apart. There, at one mean-value k-point, away from Γ, VASP relaxed nine defect structures with PBEsol, and then, with r²SCAN, the best at each charge that the defect held. A relaxation stops, often at its first step in the second functional, once it is predicted to gain under 4 meV more in the first or 8 meV in the second, and that gain is counted. One that runs out of steps may have up to 50 meV left. The size correction (after Kumagai and Oba) uses a static permittivity of 9.6 to 10.1 by axis.", "Only the nearest neighbours are listed, so longer bonds may be left out.", "The remaining notes are on the crystal's structure and ground state.", "r²SCAN puts Cu's and Ag's filled d levels too high, so such a compound's gap is typically 0.6 to 1.1 eV too narrow, and can close."], "values": {"host_band_gap_eV": 2.6, "stable_charges": [1, -1], "further_charges_may_be_stable": true, "transition_levels": [{"charges": "+1/-1", "above_valence_band_eV": 2.21, "below_conduction_band_eV": 0.39}]}, "structure": {"cell": {"a": 7.919, "b": 11.061, "c": 12.521, "beta": 108.43}, "sites": [["Cu", "2a", 0, 0, 0], ["Cu", "2b", 0, 0.2517, 0.5], ["Cu", "4c", 0.1665, 0.5008, 0.3336], ["Cu", "4c", 0.1666, 0.75, 0.8328], ["Ga", "4c", 0.1668, 0.2505, 0.8337], ["Al", "2a", 0, 0.5005, 0], ["Al", "2b", 0, 0.7507, 0.5], ["Al", "4c", 0.1669, 1.0006, 0.3334], ["Se", "4c", 0.0822, 0.6245, 0.1665], ["Se", "4c", 0.0814, 0.8758, 0.6656], ["Se", "4c", 0.0834, 0.3765, 0.6662], ["Se", "4c", 0.0845, 0.1244, 0.1669], ["Se", "4c", 0.25, 0.3762, 0.0013], ["Se", "4c", 0.2495, 0.626, 0.5011]], "relaxed_in": "r²SCAN", "starting_structure": "a guess, made by putting other elements into another crystal's structure, and relaxing or resizing it with learned potentials"}, "ground_state": {"method": "r²SCAN", "program": "our DFT code", "energy_above_hull_meV_per_atom": 1, "magnetic_order": "none"}, "notes_on_the_results": {"notes": ["VASP then ran DD-RSH-CAM on three of the defect's structures and on the perfect cell, with the atoms held. Those are the states that were stable in r²SCAN or might become so, and the hybrid hasn't tested any other charge. The valence-band top is the perfect cell's highest level, moved by r²SCAN's step from its k-point to the true top, and the gap of 2.6 eV is DD-RSH-CAM's by our DFT code. DD-RSH-CAM's share of exact exchange falls from 100% at short range to 13% at long range, which is the inverse of the crystal's electronic permittivity, and is half way between at 0.4 Å. In our tests DD-RSH-CAM gives Cu₂O its measured gap, but makes those of CuCl, CuBr and CuI 0.5 to 0.8 eV too wide.", "As the Fermi level rises through the gap, the defect's charge goes from +1 to −1. (+1/−1) lies 2.21 eV above the valence-band top and 0.39 eV below the conduction-band bottom. It takes more than one electron at once, but there the charge 0 lies 0.06 eV higher, so near that a negative U isn't shown.", "Counting from the valence-band top, the study from r²SCAN's energies, in HSE06's gap of 1.9 eV, has (+1/−1) at 1.69 eV. That puts (+1/−1) 0.23 eV below HSE06's conduction-band bottom.", "At a charge of +1, it has 4 Se at 2.33 Å, where Ga had 4 Se at 2.43 Å. At a charge of −1, it has 3 Se at 2.45 to 2.50 Å, 2 Cu at 2.61 to 2.72 Å and 1 Al at 2.86 Å, where Ga had 4 Se at 2.43 Å (of which 1 Se is now 3.88 Å away), and lies 1.6 Å off the site."]}, "run_times": {"this_property": ["Our DFT code, r²SCAN DFPT permittivity and Born charges with their ground state (24 atoms, 45 k-points, 192-point k-mesh for the density and further k-points of its own for the field's response): 13 min on 16 vCPUs (AMD EPYC).", "Our DFT code, RPA@r²SCAN dielectric matrix at one q-point with its ground state (24 atoms, 2 k-points, 2,170 empty bands, 100 eV screening cutoff): 2.1 min on 16 vCPUs (AMD EPYC).", "Our DFT code, DD-RSH-CAM single point (24 atoms, 45 k-points): 11 min on 32 vCPUs (AMD EPYC).", "Our DFT code, DD-RSH-CAM's screened stand-in single point with band energies (24 atoms, 45 k-points, bands at 1 k-point): 15 min on 32 vCPUs (AMD EPYC).", "Our DFT code, r²SCAN single point (24 atoms, 24 k-points): 23 s on 4 vCPUs (AMD EPYC).", "Our DFT code, HSE06 single point with band energies (24 atoms, 45 k-points, bands at 1 k-point): 8.0 min on 32 vCPUs (AMD EPYC).", "Our DFT code, r²SCAN single point with band energies (24 atoms, 45 k-points, bands at 4 k-points): 18 s on 16 vCPUs (AMD EPYC).", "Our DFT code, r²SCAN DFPT Γ-point phonons, permittivity and Born charges with their ground state (24 atoms, 45 k-points, 192-point k-mesh for the density and further k-points of its own for the field's response): 12 min on 16 vCPUs (AMD EPYC).", "pydefect, finite-size charge corrections, 15 runs: 2 to 5 s each on 4 vCPUs, summing to 48 s.", "Its runs, timed or not, include those on the perfect crystal, and the semilocal search for the defect's structures."]}}